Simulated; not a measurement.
{"formula": "Li2NbO3", "space_group": "C2/m", "property": "Seebeck coefficient against doping and temperature", "of": {"carriers": "electrons"}, "method": {"name": "Boltzmann equation at a constant relaxation time, on HSE06's bands with spin–orbit coupling, as our own script fitted them to its levels and r²SCAN's", "program": "The DFT code and BoltzTraP2 26.3.1", "known_error": "In our tests on 16 doped crystals with gaps under 1 eV in r²SCAN, it missed 66 measured coefficients by 20 μV/K in the median, and nine in ten by under 70."}, "notes": ["BoltzTraP2 interpolated the bands from 315 k-points that symmetry leaves distinct, and misses further points near the edges by about 1 meV.", "Each mass is that of one parabolic band with as many electrons and the same conductivity or Seebeck coefficient.", "The values without an axis are for grains of all orientations side by side. In so low a symmetry the axes are the conductivity's principal ones, which are found anew at each doping and temperature.", "While one sign of carrier conducts, the coefficient depends on how the relaxation time changes with energy, and not on its length. The second set of values has scattering in proportion to the density of states, which in doped crystals missed measurements by more, nearly always falling short, and sometimes had the wrong sign.", "The highest power factor is sought among the dopings of 10¹⁷ to 10²¹ per cm³ that give the coefficient the carriers' own sign, and leave the Fermi level within 0.5 eV of the gap.", "Doping only moves the Fermi level in the static crystal's bands, which is crude at 10²¹ per cm³. Phonon drag and polarons are left out, and whether the crystal can be so doped or so heated isn't calculated."], "caution": "Some of these results are doubtful; see the notes after them.", "values": {"net_doping_per_cm3": [1e+18, 1e+19, 1e+20, 1e+21], "seebeck_coefficient_microvolt_per_K": {"300 K": [-640, -443, -250, -87], "600 K": [-723, -525, -328, -140], "900 K": [-761, -564, -366, -171]}, "seebeck_coefficient_with_scattering_by_density_of_states_microvolt_per_K": {"300 K": [-581, -384, -196, -64], "600 K": [-678, -480, -284, -109], "900 K": [-723, -526, -329, -139]}, "seebeck_coefficient_by_axis_microvolt_per_K": {"best conducting": {"300 K": [-647, -449, -256, -92], "600 K": [-730, -531, -334, -145], "900 K": [-768, -570, -371, -176]}, "second": {"300 K": [-648, -450, -258, -92], "600 K": [-729, -531, -334, -143], "900 K": [-764, -566, -368, -171]}, "third": {"300 K": [-611, -413, -218, -52], "600 K": [-684, -485, -288, -104], "900 K": [-724, -529, -331, -141]}}, "conductivity_over_relaxation_time_1e18_per_ohm_m_s": {"300 K": [0.014, 0.14, 1.4, 12], "600 K": [0.012, 0.12, 1.2, 11], "900 K": [0.011, 0.11, 1.1, 9.7]}, "conductivity_over_relaxation_time_by_axis_1e18_per_ohm_m_s": {"best conducting": {"300 K": [0.021, 0.21, 2.1, 19], "600 K": [0.019, 0.19, 1.9, 18], "900 K": [0.017, 0.17, 1.7, 16]}, "second": {"300 K": [0.014, 0.14, 1.4, 13], "600 K": [0.013, 0.13, 1.2, 12], "900 K": [0.011, 0.11, 1.1, 10]}, "third": {"300 K": [0.0081, 0.08, 0.76, 4.5], "600 K": [0.0053, 0.052, 0.5, 3.7], "900 K": [0.0038, 0.038, 0.37, 3.0]}}, "undoped_seebeck_coefficient_microvolt_per_K": {"900 K": -57}, "undoped_seebeck_coefficient_with_scattering_by_density_of_states_microvolt_per_K": {"900 K": -54}, "undoped_seebeck_coefficient_by_axis_microvolt_per_K": {"best conducting": {"900 K": -168}, "second": {"900 K": 656}, "third": {"900 K": -656}}, "undoped_conductivity_over_relaxation_time_1e18_per_ohm_m_s": {"900 K": 0.00041}, "undoped_conductivity_over_relaxation_time_by_axis_1e18_per_ohm_m_s": {"best conducting": {"900 K": 0.00052}, "second": {"900 K": 0.00037}, "third": {"900 K": 0.00035}}, "undoped_carriers_of_each_sign_per_cm3": {"900 K": 2e+16}, "fermi_level_above_the_conduction_band_bottom_eV": {"300 K": [-0.13, -0.07, 0.0, 0.1], "600 K": [-0.31, -0.19, -0.07, 0.08], "900 K": [-0.52, -0.34, -0.16, 0.05]}, "conductivity_mass_in_electron_masses": {"300 K": [2.0, 2.0, 2.0, 2.3], "600 K": [2.3, 2.3, 2.3, 2.5], "900 K": [2.6, 2.6, 2.7, 2.9]}, "seebeck_mass_in_electron_masses": {"300 K": [3.1, 3.1, 3.1, 3.1], "600 K": [3.0, 3.0, 2.9, 2.8], "900 K": [2.7, 2.7, 2.6, 2.5]}, "highest_power_factor_over_relaxation_time_1e10_W_per_m_K2_s": {"300 K": 11, "600 K": 22, "900 K": 28}, "doping_at_that_power_factor_per_cm3": {"300 K": 4e+20, "600 K": 7e+20, "900 K": 9e+20}, "seebeck_coefficient_at_that_power_factor_microvolt_per_K": {"300 K": -149, "600 K": -170, "900 K": -180}, "gap_of_these_bands_eV": 1.64}, "structure": {"cell": {"a": 5.215, "b": 8.829, "c": 5.223, "beta": 107.83}, "sites": [["Li", "2a", 0, 0, 0], ["Li", "2d", 0, 0.5, 0.5], ["Li", "4g", 0, 0.3435, 0], ["Nb", "4h", 0, 0.1494, 0.5], ["O", "4i", 0.2538, 0, 0.7631], ["O", "8j", 0.237, 0.1733, 0.2733]], "relaxed_in": "r²SCAN", "starting_structure": "a calculated one from the Open Quantum Materials Database"}, "ground_state": {"method": "r²SCAN", "program": "dft", "energy_above_hull_meV_per_atom": 76, "magnetic_order": "none"}, "notes_on_the_results": {"notes": ["The bands are r²SCAN's, corrected by a fit to HSE06's own levels at 63 k-points. Near the edges the fit misses a point that is left out of it by about 1 meV, on average.", "The bands have a gap of 1.64 eV, against a gap of 0.77 eV in r²SCAN with spin–orbit coupling.", "Within 0.3 eV of their bottom, the conduction bands have minima at the zone-boundary point k = (0.5, 0.5, −0.5) (2 valleys). Here k is in the reciprocal axes of the conventional cell. Valleys with a barrier of under 15 meV between them count as one.", "The undoped values hang on the gap, and the coefficient above all on the assumption that electrons and holes have the same relaxation time. At 900 K they hold only for a perfect crystal, since a real one's defects can outnumber so few carriers. At 900 K the coefficient can be tens of μV/K off, since the sums count no state over 18 kT from the Fermi level. At 300 and 600 K the gap is too wide for the sums to give them.", "The remaining notes are on the crystal's structure and ground state.", "At its size, the gap in r²SCAN is typically 20 to 40% too narrow, by our tests, and can be under half the real one."]}, "run_times": {"this_property": ["r²SCAN+SOC single point with band energies, 5 runs (12 atoms, 180 k-points): from 10 s (bands at 15 k-points) to 26 s (bands at 108 k-points) on 16 vCPUs (Intel Xeon), summing to 90 s.", "Gaussian-process model of a hybrid's correction to the bands, 3 runs: 1 to 2 s each on 4 vCPUs (Intel Xeon), summing to 5 s.", "HSE06+SOC single point with band energies, 2 runs (12 atoms, 36 k-points, light settings): 62 s (bands at 20 k-points) and 77 s (bands at 28 k-points) on 16 vCPUs (Intel Xeon).", "BoltzTraP2, band interpolation and Boltzmann transport (12 atoms, 3 bands, 315 irreducible k-points): 6 s on 4 vCPUs (Intel Xeon).", "BoltzTraP2, band interpolation and search for valleys (12 atoms, 3 bands, 315 irreducible k-points): 3 s on 4 vCPUs (Intel Xeon).", "Together these used 62 vCPU-minutes."]}}